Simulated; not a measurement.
{"formula": "NaScSi2O6", "space_group": "C2/c", "property": "large polarons", "method": {"name": "r²SCAN, by Fröhlich's model and Feynman's solution of it, from the band masses, the Born charges and the vibrations at Γ", "program": "dft", "known_error": "In our tests on six simple semiconductors and halides, the electrons' coupling lay within 20% of the value that follows from measurements in five (listed by Devreese, arXiv:cond-mat/0004497) and was half of it in CuCl (whose measured phonon we took from memory), and holes, edges of d or f bands and compounds of Pb, Bi or Po weren't tested."}, "notes": ["Masses are in electron masses, at the polar phonons' energy from each band edge, and α is the Fröhlich coupling. The model leaves out short-range forces, which can trap a carrier whatever its α.", "Here k is in the reciprocal vectors of the cell that is given.", "The remaining notes are on the crystal's structure and ground state.", "The gap in r²SCAN is typically 20 to 30% too narrow, by our tests."], "structure": {"cell": {"a": 9.862, "b": 9.043, "c": 5.357, "beta": 107.41}, "sites": [["Na", "4e", 0, 0.1985, 0.25], ["Sc", "4e", 0, 0.6041, 0.25], ["Si", "8f", 0.2088, 0.0872, 0.7541], ["O", "8f", 0.1186, 0.4206, 0.1467], ["O", "8f", 0.1403, 0.2482, 0.6918], ["O", "8f", 0.1496, 0.0068, 0.9777]], "relaxed_in": "r²SCAN", "starting_structure": "a measured one from the Crystallography Open Database"}, "values": {"electron_frohlich_coupling": 7.85, "electron_polaron_binding_meV": null, "electron_polaron_mass_m_e": null, "hole_frohlich_coupling": 4.3, "hole_polaron_binding_meV": 366, "hole_polaron_mass_m_e": 8.1, "mean_longitudinal_polar_phonon_meV": 80}, "ground_state": {"method": "r²SCAN", "program": "dft", "energy_above_hull_meV_per_atom": 0, "magnetic_order": "none"}, "notes_on_the_results": {"notes": ["ε∞ is 2.95 and ε₀ is 8.07, and 1/ε∞ − 1/ε₀, as a mean over directions, is 0.215. The longitudinal polar modes that screen most lie between 38 and 140 meV. One mean stands for them only roughly.", "Electrons, at a point near k = (0.12, 0, −0.45): the conductivity mass is 6.9, and α uses ⟨√m⟩² = 7.3. Summed over the polar modes, α is 7.85, and with a mean phonon of 80 meV the length √(ħ/2mω) is 2.6 Å. The polaron is bound by 752 meV, and its mass is 280. With the band's anisotropy, the coupling adds to the polaron's mass, to first order, as α = 9.98 would in a round band. By direction and band, the masses run from about 2.5 to 19 or more, so one mass stands for them only roughly. The polaron's binding and mass count as no value, since so strongly coupled a carrier may well trap itself and hop, which a large polaron's model doesn't describe. Many carriers would lie further from the edge than the band was followed, so the conductivity mass and the polaron's mass are rough.", "Holes, at Γ: the conductivity mass is 2.5, and α uses ⟨√m⟩² = 2.2. Summed over the polar modes, α is 4.30, and with a mean phonon of 80 meV the length √(ħ/2mω) is 4.7 Å. The polaron is bound by 366 meV, and its mass is 8.1. With the band's anisotropy, the coupling adds to the polaron's mass, to first order, as α = 4.74 would in a round band. By direction and band, the masses run from about 1.4 to 4.9 or more, so one mass stands for them only roughly. So heavy a carrier, with so short a length, may really be a small polaron, which this model doesn't describe. The band is no ellipsoid, and by a rough estimate its warping could change the polaron's mass by a tenth to a fifth.", "Each band within 0.12 eV of an edge is calculated out to 0.4 Å⁻¹ from it, and interpolated smoothly between the calculated directions. The conductivity mass is from the carriers' mean squared speed in those bands, by Boltzmann's weights. Their kT is set to two fifths of the phonons' energy, so that a parabolic band's current would be carried at that energy.", "For the coupling and the range of masses, a band is taken as a parabola in each direction, which understates α and the polaron's mass where it flattens further out. Where it doesn't reach the phonons' energy, the parabola is fitted where it comes nearest to that, and is rough. In the coupling, a split-off band counts by its Boltzmann factor at 300 K, or is left out if it's over 0.04 eV away and flat in some direction. A polaron's mass is the conductivity mass times the factor that Feynman's whole solution gives for the ellipsoid that best fits its band."]}, "run_times": {"this_property": ["r²SCAN DFPT Γ-point phonons, permittivity and Born charges with their ground state (20 atoms, 45 k-points, further k-points of its own for the field's response): 31 s on 16 vCPUs (AMD EPYC).", "r²SCAN single point with band energies, 2 runs (20 atoms, 45 k-points): 9 s (bands at 105 k-points) and 12 s (bands at 197 k-points) on 16 vCPUs (AMD EPYC).", "r²SCAN single point with band energies (20 atoms, 45 k-points, bands at 1 k-point): 12 s on 4 vCPUs (AMD EPYC).", "Together these used 15 vCPU-minutes."]}}